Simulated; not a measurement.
{"formula": "CaP4O11", "space_group": "P2_1/c", "property": "electric field gradients and quadrupole couplings", "method": {"name": "r²SCAN", "program": "dft", "known_error": "In our tests on 74 crystals, 83 quadrupole couplings of various elements lay typically 10% from the measured ones, and within 25% four times in five, though small ones can be far off."}, "notes": ["The gradients are for atoms at rest. Vzz is the tensor's principal value of largest size. A coupling is the size of eQVzz/h, for the isotope's tabulated quadrupole moment Q (Stone, IAEA, INDC(NDS)-0833, 2021). A site's number counts its element's sites in the structure's order.", "The remaining notes are on the crystal's structure and ground state.", "The gap in r²SCAN is typically 20 to 30% too narrow, by our tests."], "structure": {"cell": {"a": 8.617, "b": 12.723, "c": 12.157, "beta": 133.01}, "sites": [["Ca", "4e", 0.0057, 0.0282, 0.2358], ["P", "4e", 0.0019, 0.7128, 0.9073], ["P", "4e", 0.3471, 0.1565, 0.604], ["P", "4e", 0.3478, 0.667, 0.2289], ["P", "4e", 0.3581, 0.504, 0.6699], ["O", "4e", 0.0027, 0.6049, 0.864], ["O", "4e", 0.0277, 0.1939, 0.1759], ["O", "4e", 0.1692, 0.2217, 0.575], ["O", "4e", 0.2195, 0.7338, 0.082], ["O", "4e", 0.2244, 0.6093, 0.2505], ["O", "4e", 0.23, 0.5295, 0.7058], ["O", "4e", 0.2706, 0.0127, 0.0166], ["O", "4e", 0.2839, 0.0933, 0.4792], ["O", "4e", 0.4574, 0.0945, 0.7532], ["O", "4e", 0.4979, 0.5987, 0.2276], ["O", "4e", 0.4921, 0.7464, 0.8552]], "relaxed_in": "r²SCAN", "starting_structure": "a calculated one from the Materials Project"}, "values": {"sites": {"Ca": {"Vzz_1e21_V_per_m2": -1.64, "asymmetry": 0.32, "isotope": "43Ca", "quadrupole_coupling_size_MHz": 1.62, "highest_NQR_line_MHz": 0.343}, "P1": {"Vzz_1e21_V_per_m2": -10.4, "asymmetry": 0.41}, "P2": {"Vzz_1e21_V_per_m2": -6.62, "asymmetry": 0.31}, "P3": {"Vzz_1e21_V_per_m2": -5.93, "asymmetry": 0.39}, "P4": {"Vzz_1e21_V_per_m2": -10.1, "asymmetry": 0.47}, "O1": {"Vzz_1e21_V_per_m2": 7.96, "asymmetry": 0.05, "Vzz_axis": "towards a neighbouring P", "isotope": "17O", "quadrupole_coupling_size_MHz": 4.93, "highest_NQR_line_MHz": 1.48}, "O2": {"Vzz_1e21_V_per_m2": 8.09, "asymmetry": 0.09, "Vzz_axis": "towards a neighbouring P", "isotope": "17O", "quadrupole_coupling_size_MHz": 5.01, "highest_NQR_line_MHz": 1.5}, "O3": {"Vzz_1e21_V_per_m2": 14.3, "asymmetry": 0.26, "Vzz_axis": "at 18° to its shortest bond (to P)", "isotope": "17O", "quadrupole_coupling_size_MHz": 8.84, "highest_NQR_line_MHz": 2.62}, "O4": {"Vzz_1e21_V_per_m2": 13.6, "asymmetry": 0.37, "Vzz_axis": "at 23° to its shortest bond (to P)", "isotope": "17O", "quadrupole_coupling_size_MHz": 8.45, "highest_NQR_line_MHz": 2.47}, "O5": {"Vzz_1e21_V_per_m2": 7.85, "asymmetry": 0.13, "Vzz_axis": "towards a neighbouring P", "isotope": "17O", "quadrupole_coupling_size_MHz": 4.86, "highest_NQR_line_MHz": 1.45}, "O6": {"Vzz_1e21_V_per_m2": 8.23, "asymmetry": 0.11, "Vzz_axis": "towards a neighbouring P", "isotope": "17O", "quadrupole_coupling_size_MHz": 5.09, "highest_NQR_line_MHz": 1.52}, "O7": {"Vzz_1e21_V_per_m2": 8.14, "asymmetry": 0.09, "Vzz_axis": "towards a neighbouring P", "isotope": "17O", "quadrupole_coupling_size_MHz": 5.04, "highest_NQR_line_MHz": 1.51}, "O8": {"Vzz_1e21_V_per_m2": 7.88, "asymmetry": 0.1, "Vzz_axis": "towards a neighbouring P", "isotope": "17O", "quadrupole_coupling_size_MHz": 4.88, "highest_NQR_line_MHz": 1.46}, "O9": {"Vzz_1e21_V_per_m2": 13.2, "asymmetry": 0.41, "Vzz_axis": "at 25° to its shortest bond (to P)", "isotope": "17O", "quadrupole_coupling_size_MHz": 8.16, "highest_NQR_line_MHz": 2.37}, "O10": {"Vzz_1e21_V_per_m2": 13.3, "asymmetry": 0.37, "Vzz_axis": "at 24° to its shortest bond (to P)", "isotope": "17O", "quadrupole_coupling_size_MHz": 8.26, "highest_NQR_line_MHz": 2.42}, "O11": {"Vzz_1e21_V_per_m2": 14.4, "asymmetry": 0.31, "Vzz_axis": "at 21° to its shortest bond (to P)", "isotope": "17O", "quadrupole_coupling_size_MHz": 8.92, "highest_NQR_line_MHz": 2.63}}}, "ground_state": {"method": "r²SCAN", "program": "dft", "energy_above_hull_meV_per_atom": 0, "magnetic_order": "none"}, "notes_on_the_results": {"notes": ["By Löwdin's projections, O11's p orbital along the axis of Vzz holds 1.47 electrons, and the two across it 1.81 each on average; O3's p orbital along the axis of Vzz holds 1.48 electrons, and the two across it 1.82 each on average; O4's p orbital along the axis of Vzz holds 1.48 electrons, and the two across it 1.81 each on average. These counts move charge from anions to cations, so they compare only between sites with like neighbours, and to about 0.03 electron. In our tests such counts followed large changes of a gradient, but not always those of about 10%."]}, "run_times": {"this_property": ["r²SCAN single point with electric field gradients (64 atoms, 36 k-points): 30 s on 16 vCPUs (AMD EPYC).", "r²SCAN single point (64 atoms, 36 k-points): 49 s on 16 vCPUs (AMD EPYC).", "Together these used 21 vCPU-minutes."]}}